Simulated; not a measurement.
{"formula": "CaPdAl5", "space_group": "P4/mmm", "property": "relaxed structure and formation energy", "method": {"name": "r²SCAN", "program": "dft", "known_error": "On alloys and other crystals with few anions or none in our tests, it missed measured formation enthalpies by 0.05 eV per atom and volumes by 1.5% on average. Its competing phases and elements may have used any of our builds. Put on one zero, their energies agreed within 0.13 meV per atom in nine of ten, but about one magnetic run in fifty ended in another state."}, "notes": ["A learned potential took the relaxation's first steps, and DFT finished it. No distortion of lower symmetry was looked for, except any that an order of spins or orbitals brings, so the crystal may be unstable against one.", "The hull is built from a list of measured and predicted phases of these elements, in the same method. Most of those were relaxed by a learned potential and then loosely by DFT, which in a few left the potential's cell as it was.", "In our tests the cohesive energies of 22 transition metals missed by 0.4 eV per atom on average, and a compound carries its elements' errors in proportion.", "The states at the Fermi level are averaged over about 0.1 eV.", "A label such as Al1 counts that element's sites, in the structure's order.", "The formation energy is relative to fcc Ca, fcc Pd (ferromagnetic in r²SCAN, unlike the real metal; the moments lower that metal by about 10 meV per Pd atom) and fcc Al.", "Our list of phases has no other structure of this formula, so none was compared."], "structure": {"cell": {"a": 4.324, "c": 6.868}, "sites": [["Ca", "1a", 0, 0, 0], ["Pd", "1b", 0, 0, 0.5], ["Al", "1c", 0.5, 0.5, 0], ["Al", "4i", 0, 0.5, 0.2988]], "relaxed_in": "r²SCAN", "before_relaxation": {"source": "a calculated one from the Alexandria database", "space_group": "P4/mmm", "cell": {"a": 4.353, "c": 6.876}, "sites": [["Ca", "1a", 0, 0, 0], ["Pd", "1b", 0, 0, 0.5], ["Al", "1c", 0.5, 0.5, 0], ["Al", "4i", 0, 0.5, 0.2976]]}}, "values": {"formation_energy_eV_per_atom": -0.399, "energy_above_hull_meV_per_atom": 93, "cohesive_energy_eV_per_atom": 3.85, "band_gap_eV": 0.0, "states_at_fermi_level_per_eV_per_atom": 0.26, "unenhanced_sommerfeld_coefficient_mJ_per_K2_per_mol_of_atoms": 0.62, "density_g_per_cm3": 3.64, "volume_Å3_per_atom": 18.34, "magnetic_order": "none", "dimensions_of_bonding": 3, "is_polar": false, "nearest_neighbours_Å": {"Pd–Al": 2.57, "Al–Al": 2.76, "Ca–Al": 2.98}, "neighbours": {"Ca": "12 Al (8 at 2.98 and 4 at 3.06 Å)", "Pd": "8 Al at 2.57 Å [cube]", "Al1": "8 Al at 2.98 Å and 4 Ca at 3.06 Å [cuboctahedron]", "Al2": "2 Pd at 2.57 Å, 7 Al (1 at 2.76, 2 at 2.98 and 4 at 3.06 Å) and 2 Ca at 2.98 Å"}, "shortest_distances_of_other_pairs_Å": {"Ca–Pd": 3.43}, "lowest_mixture_of_other_formulas": [{"formula": "Ca2Pd3Al9", "space_group": "Cmcm", "share_of_atoms": 0.667, "formation_energy_eV_per_atom": -0.659, "structure_is_by_analogy": true}, {"formula": "Al", "share_of_atoms": 0.191}, {"formula": "CaAl2", "space_group": "Fd-3m", "share_of_atoms": 0.143, "formation_energy_eV_per_atom": -0.363, "structure_is_from": "the Materials Project"}], "energy_above_that_mixture_meV_per_atom": 93}, "notes_on_the_results": {"notes": ["No moments survive from a start with parallel spins."]}, "run_times": {"relaxation_and_ground_state": ["The learned potential PET-MAD, first guess at the structure, which DFT may not use (7 atoms): 15 s on 4 vCPUs (AMD EPYC).", "r²SCAN single point, 4 runs (7 atoms): from 6 s (64 k-points, spin-polarised) to 10 s (256 k-points, spin-polarised, light settings) on 4 vCPUs (AMD EPYC), summing to 31 s.", "r²SCAN relaxation (7 atoms, 294 k-points, 5 steps): 10 s on 4 vCPUs (AMD EPYC).", "r²SCAN single point with band energies (7 atoms, 384 k-points, bands at 179 k-points): 13 s on 4 vCPUs (AMD EPYC).", "Together these used 4.6 vCPU-minutes."]}}